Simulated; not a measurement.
{"formula": "Ba2LuInSe5", "space_group": "Cmc2_1", "property": "lattice thermal conductivity", "of": {"temperature_K": 600}, "method": {"name": "the phonons' Boltzmann equation with three-phonon, four-phonon and isotope scattering, and wave-like tunnelling between branches, on forces from r²SCAN+rVV10", "program": "The DFT code, phono3py 4.13 and FourPhonon 1.3, with our own scripts for the force constants", "known_error": "In our test of r²SCAN near 300 K on 44 crystals that are bonded in three dimensions, it lay typically 13% above single crystals' measured values and 50% above polycrystals', and one in ten was off by a factor of 2."}, "notes": ["The crystal is taken as perfectly ordered, and any mixing of its elements on one kind of site, as in a solid solution, would usually lower the conductivity, and greatly if their masses differ widely.", "The conductivity is a mean over directions, for the perfect lattice as it is at 0 K, whether or not that survives to this temperature.", "The force constants were fitted to the forces in 78 randomly displaced supercells, with Born charges found by perturbation theory with r²SCAN.", "The strongest bonds set the cubic forces' share, which says little of a loosely held atom.", "The carriers' medians are weighted by the heat that each mode carries, and that of the free path needn't be the product of the other two. These medians follow whichever modes still carry the heat, so more scattering can raise them.", "The carriers' speed along a direction is only its part that way, and the figures that name no direction are of the mean.", "Branches are counted from the lowest at each wavevector.", "The phonons' mesh has 390 wavevectors, and a listed mode's share of the heat is that of all its equivalent wavevectors together. The modes nearest Γ also stand for the longer waves that the mesh misses, so their shares, and those of the lowest frequencies, depend on the mesh.", "Tunnelling between branches is in the conductivity, and is left out of the shares of the heat and of the medians.", "An element's sites are numbered in the order in which the structure lists them.", "Wavevectors q are in the reciprocal axes of the conventional cell.", "The remaining notes are on the crystal's structure and ground state.", "The gap in r²SCAN+rVV10 is typically 20 to 30% too narrow, by our tests."], "values": {"conductivity_W_per_m_K": 0.91, "conductivity_by_axis_W_per_m_K": {"a": 1.5, "b": 0.54, "c": 0.72}, "isotopically_pure_conductivity_W_per_m_K": 0.92, "conductivity_in_100_nm_grains_W_per_m_K": 0.78, "conductivity_by_axis_within_one_100_nm_grain_W_per_m_K": {"a": 1.3, "b": 0.46, "c": 0.59}, "frequency_below_which_heat_is_carried_in_100_nm_grains_cm-1": {"50%": 40, "90%": 96}, "percent_of_heat_by_the_lowest_three_branches_in_100_nm_grains": 54, "lattice_thermal_diffusivity_mm2_per_s": 0.65, "isochoric_heat_capacity_MJ_per_m3_K": 1.4, "heat_carriers": {"median_free_path_nm": 11, "median_speed_km_per_s": 1.6, "median_lifetime_ps": 6.5, "percent_of_heat_capacity_that_carries_half_the_heat": 1.3}, "heat_carriers_along_the_best_direction": {"median_speed_km_per_s": 1.3, "median_lifetime_ps": 5.2, "percent_of_heat_capacity_that_carries_half_the_heat": 1.5}, "heat_carriers_along_the_worst_direction": {"median_speed_km_per_s": 1.3, "median_lifetime_ps": 11, "percent_of_heat_capacity_that_carries_half_the_heat": 0.21}, "frequency_below_which_heat_is_carried_cm-1": {"50%": 34, "90%": 88}, "percent_of_heat_by_frequency_cm-1": {"0 to 20": 24, "20 to 40": 34, "40 to 60": 20, "60 to 80": 9, "80 to 100": 5, "100 to 120": 2, "120 to 140": 1, "over 140": 5}, "percent_of_heat_by_branch": {"1": 23, "2": 18, "3": 20, "4": 6, "5": 4, "6": 3, "7 to 54": 26}, "modes_that_carry_the_most_heat": [{"branch": 3, "at": "q = (1/13, 0, 0)", "equivalent_wavevectors": 2, "frequency_cm-1": 23, "speed_km_per_s": 3.7, "lifetime_ps": 20, "percent_of_heat": 3.1}, {"branch": 3, "at": "q = (0, 0, 1/5)", "equivalent_wavevectors": 2, "frequency_cm-1": 16, "speed_km_per_s": 3.1, "lifetime_ps": 36, "percent_of_heat": 3.0}, {"branch": 1, "at": "q = (1/13, 0, 1/5)", "equivalent_wavevectors": 4, "frequency_cm-1": 15, "speed_km_per_s": 1.9, "lifetime_ps": 45, "percent_of_heat": 2.7}, {"branch": 3, "at": "q = (1/13, 1/3, 0)", "equivalent_wavevectors": 4, "frequency_cm-1": 29, "speed_km_per_s": 3.3, "lifetime_ps": 10.0, "percent_of_heat": 2.0}, {"branch": 3, "at": "q = (0, 1/3, 1/5)", "equivalent_wavevectors": 4, "frequency_cm-1": 25, "speed_km_per_s": 2.9, "lifetime_ps": 12, "percent_of_heat": 1.8}, {"branch": 2, "at": "q = (1/13, 1/3, 1/5)", "equivalent_wavevectors": 8, "frequency_cm-1": 19, "speed_km_per_s": 1.9, "lifetime_ps": 16, "percent_of_heat": 1.8}, {"branch": 3, "at": "q = (1/13, 0, 1/5)", "equivalent_wavevectors": 4, "frequency_cm-1": 30, "speed_km_per_s": 3.6, "lifetime_ps": 7.2, "percent_of_heat": 1.6}, {"branch": 1, "at": "q = (0, 0, 1/5)", "equivalent_wavevectors": 2, "frequency_cm-1": 9, "speed_km_per_s": 1.9, "lifetime_ps": 56, "percent_of_heat": 1.6}], "heat_capacity_weighted_anharmonic_linewidth_percent_of_frequency": 3.4, "cubic_forces_at_classical_thermal_displacements_percent_of_harmonic": 30, "four_phonon_percent_of_heat_carrying_phonons_scattering": 12, "tunnelling_percent_of_conductivity": 17}, "structure": {"cell": {"a": 4.232, "b": 18.725, "c": 13.304}, "sites": [["Ba", "4a", 0, 0.1179, 0], ["Ba", "4a", 0, 0.1337, 0.3692], ["Lu", "4a", 0, 0.211, 0.664], ["In", "4a", 0, 0.4477, 0.2447], ["Se", "4a", 0, 0.052, 0.6304], ["Se", "4a", 0, 0.291, 0.0274], ["Se", "4a", 0, 0.3116, 0.31], ["Se", "4a", 0, 0.3547, 0.6816], ["Se", "4a", 0, 0.4949, 0.9159]], "relaxed_in": "r²SCAN+rVV10", "starting_structure": "a calculated one from the Open Quantum Materials Database"}, "ground_state": {"method": "r²SCAN+rVV10", "program": "dft", "energy_above_hull_meV_per_atom": 0, "magnetic_order": "none"}, "notes_on_the_results": {"notes": ["The conductivity would be 14% higher without four-phonon scattering, and 2% lower in the relaxation-time approximation.", "Our own correction for the longest sound waves, which phono3py's mesh samples poorly, gives 10% of the conductivity.", "The grains' walls are taken to scatter every phonon. The conductivity in grains includes 0.16 W/(m K) of tunnelling, which was calculated again with the walls' scattering added to the modes' widths. The values by axis within one grain include tunnelling.", "Tunnelling isn't calculated again for the mean values without four-phonon scattering and with one isotope of each element, but is held at 0.16 W/(m K).", "By the fitted force constants, the lowest optical mode at Γ is 37 cm⁻¹, with 45% of its kinetic energy on Se (18% on Se1 and 10% on Se4), 26% on Lu, 18% on Ba and 12% on In; and the lowest mode of the waves that double the cell, at q = (0, 0, 1/2), is 23 cm⁻¹, moving the atoms mostly along b, with 40% of its kinetic energy on Se, 29% on Ba (15% on Ba2 and 13% on Ba1), 19% on Lu and 12% on In. Under 40 cm⁻¹ the fit can be off by tens of cm⁻¹, and can hide a weak instability. A mode can be low because its atoms are heavy, so these shares needn't show which atom is held most loosely.", "A separate calculation of its harmonic spectrum, by frozen waves, found no imaginary mode at its own wavevectors."]}, "run_times": {"this_property": ["Drawing of randomly displaced supercells: 2 s on 4 vCPUs (AMD EPYC).", "r²SCAN+rVV10 single point, 82 runs: from 13 s (90 atoms, 2 k-points) to 2.1 min (90 atoms, 2×2×2 k-mesh) on 16 vCPUs, summing to 59 min.", "r²SCAN DFPT permittivity and Born charges with their ground state (18 atoms, 40 k-points, further k-points of its own for the field's response): 2.2 min on 16 vCPUs (Intel Xeon).", "phono3py and FourPhonon, phonon Boltzmann transport with three-phonon scattering and randomly sampled four-phonon processes, after a fit of force constants to given forces (18 atoms, 390 three-phonon q-points): 2.5 min on 16 vCPUs (AMD EPYC).", "Together these used 17 vCPU-hours."]}}